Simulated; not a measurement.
{"material": "amorphous SiO₂/largely crystalline HfO₂ with an oxide layer of Ra", "family": "dipole layers between amorphous silica and largely crystalline hafnia", "design": {"dopant": "Ra", "codopant": null, "share": 50}, "added_cations_1e14_per_cm2": {"Ra": 7.26}, "method": "Learned potentials made this structure. NEP89 quenched the two films, and PET-MAD relaxed them, and then, with every mass set to 25 u, melted the middle of the stack at 5000 K, held it at 3200 K for 4.5 ps, cooled it to 1400 K in 9 ps and then to 100 K, and relaxed it. r²SCAN at 500 eV (PAW, Γ point, dipole correction) then relaxed it for up to 12 steps, towards 0.12 eV/Å. Atoms tagged 0 stayed where the potentials put them, and those tagged 2 moved as one body. The undoped stacks' and crystalline oxides' values were calculated beforehand in the DFT code, with the same PAW files. A threshold shift is the vacuum step of a blank, which is the same stack with a layer of HfO₂, less this stack's.", "check_against_measurements": "This method missed its check: for six elements, differences between mean shifts were 0.32 V off, where 0.25 was allowed and predicting no change gives 0.44. That supports a large change's direction, and not its size. The other quantities are unchecked. No measured shift was compared for Ra.", "limits": "There is no silicon channel, gate metal or fixed charge, and the layer was put at the interface by hand. The potentials have no explicit long-range electrostatics. PET-MAD's energies favour large dipoles more than r²SCAN's do, so it probably exaggerates differences between layers. The slab's free faces can set its gap. The melt's height is fixed by an assumed volume for each oxide, which the added thickness mostly repeats.", "note": "This is one small glass. Its step scatters from glass to glass by 0.6 to 1.2 V, depending on the layer, so only the mean of many is a prediction. A state's shares are as the DFT code divides it among the atoms, and another division would give other shares.", "zero_of_the_shifts": "The blank only adds HfO₂ to HfO₂, which should shift nothing, yet its vacuum step lies 0.26 ± 0.05 V from that of the stack with no layer, for an unknown cause. So the zero of these shifts is unsure by about that much, and those from the blank were mostly more negative than the measured ones.", "threshold_shift_of_all_cells_V": {"mean": -1.057, "standard_error": 0.083, "cells": 127, "mean_from_the_stack_with_no_layer": -0.793}, "r2SCAN": {"vacuum_step_hafnia_less_silica_eV": 0.145, "slab_gap_eV": 3.458, "highest_filled_state_shares": {"Si": 0.0, "O": 0.95, "Hf": 0.03, "Ra": 0.02}, "lowest_empty_state_shares": {"Si": 0.0, "O": 0.44, "Hf": 0.54, "Ra": 0.01}, "threshold_shift_V": -1.306, "largest_force_left_eV_per_angstrom": 0.095, "dopants": {"Ra": {"effective_coordination_number": 6.04, "oxygen_bond_angstrom": 2.809, "share_of_its_oxygens_on_Si": 0.34, "share_of_its_oxygens_on_Hf": 0.72}}, "Si_O_Si_bridges": 45, "oxygens_on_one_Si": 6, "O_O_bonds": 0}, "structure_from_the_learned_potentials": {"cell_angstrom": [10.5, 10.5, 30.0], "elements": "Si Si O O Si O Si O Si Si O O O O O O Si O O Si O O Si O O O O O Si O O O O Si O O Si Si O O Si O Si Si O O Si Si O O O O O O Si O O O O O O O Si O O Si O Si Si O O Si O O O O O O Hf O Hf O O O Hf O O O O O O O Hf O O Hf O O O Hf O Hf Hf Hf Hf O Hf O Hf Hf O Hf O O O O O Hf O O Hf Hf O O Hf Hf O O O O O O O O O Hf Hf O O O Hf O Hf Hf Ra Ra Ra Ra Ra O O O O O Ra Ra O O O Ra", "tags": "0101000011100001110111100100111111100110000111000101011000111001111011102221111221112111112212221111212212212112212121122121211112111222112111121111111111111111", "positions_angstrom": [[4.026, 0.804, 5.988], [2.16, 4.322, 12.552], [7.85, 9.579, 5.142], [7.802, 6.57, 13.917], [6.425, 9.243, 5.899], [7.815, 1.216, 8.355], [9.622, 6.257, 5.817], [5.628, 2.714, 8.635], [5.322, 7.956, 10.853], [2.919, 2.4, 10.675], [6.169, 1.012, 13.373], [0.784, 2.546, 5.297], [5.471, 4.987, 5.348], [0.204, 5.222, 5.116], [9.85, 6.064, 7.435], [6.184, 6.963, 11.869], [6.956, 2.139, 9.391], [1.868, 9.883, 9.384], [6.724, 6.075, 7.409], [6.544, 6.339, 8.942], [10.156, 4.642, 9.616], [3.76, 3.674, 10.161], [3.055, 0.594, 13.024], [9.876, 7.841, 5.47], [8.093, 5.905, 5.307], [7.903, 10.162, 12.173], [2.8, 4.302, 5.236], [1.184, 4.244, 7.309], [8.647, 4.761, 10.215], [6.479, 1.271, 10.66], [1.683, 6.179, 9.072], [2.245, 1.849, 9.317], [8.437, 5.138, 11.811], [4.724, 4.017, 8.915], [5.549, 5.235, 9.555], [3.598, 0.368, 7.521], [8.024, 10.09, 8.265], [2.229, 6.769, 10.493], [3.762, 7.402, 10.735], [4.524, 2.376, 5.831], [1.084, 0.961, 5.6], [5.212, 10.276, 5.515], [9.383, 9.387, 5.711], [7.75, 6.584, 12.339], [3.572, 4.328, 13.34], [3.713, 1.376, 11.666], [1.238, 4.073, 5.697], [2.177, 0.593, 8.31], [4.113, 4.438, 7.488], [5.467, 9.45, 11.488], [6.049, 7.687, 5.501], [5.94, 7.768, 9.383], [2.629, 0.649, 5.119], [8.113, 9.347, 9.681], [8.754, 9.256, 11.138], [6.734, 9.429, 7.501], [9.28, 9.691, 7.316], [1.032, 0.646, 7.187], [7.885, 3.373, 9.907], [1.743, 3.075, 11.572], [2.048, 5.687, 11.673], [10.432, 10.447, 5.018], [4.257, 4.004, 5.931], [8.758, 7.761, 11.744], [8.001, 6.096, 9.572], [1.244, 9.576, 10.843], [10.185, 9.987, 11.011], [0.467, 5.274, 8.329], [6.373, 0.314, 11.969], [1.109, 4.29, 13.763], [1.856, 10.285, 12.154], [6.55, 6.152, 5.814], [5.43, 9.796, 24.17], [7.895, 8.377, 22.827], [2.88, 9.92, 24.283], [3.186, 5.511, 16.127], [6.677, 6.655, 20.69], [0.165, 1.066, 22.265], [5.623, 4.855, 20.119], [10.403, 9.948, 24.326], [9.731, 1.373, 23.973], [6.111, 7.952, 18.091], [1.366, 9.774, 20.6], [1.293, 3.205, 16.466], [9.498, 4.711, 23.84], [0.098, 8.233, 22.257], [0.944, 3.026, 20.698], [0.68, 8.348, 18.434], [7.432, 4.16, 19.962], [0.034, 4.87, 22.146], [2.991, 6.578, 24.211], [7.92, 4.525, 22.656], [0.501, 1.088, 20.004], [0.495, 3.036, 24.12], [8.364, 6.403, 24.301], [6.651, 9.982, 22.6], [2.542, 1.386, 19.336], [5.419, 5.137, 18.107], [5.351, 5.011, 22.197], [9.844, 2.817, 17.142], [5.459, 1.321, 22.364], [9.861, 9.606, 17.279], [4.134, 8.26, 23.721], [1.824, 3.032, 22.594], [2.612, 8.31, 19.483], [2.647, 8.287, 22.307], [1.536, 9.983, 22.677], [9.088, 2.059, 20.158], [4.186, 1.073, 23.974], [7.723, 0.884, 19.034], [9.394, 9.897, 19.585], [9.557, 8.052, 23.878], [0.304, 6.463, 24.182], [5.334, 8.371, 22.091], [2.725, 4.825, 22.366], [3.157, 8.226, 17.536], [5.712, 1.764, 24.982], [9.38, 4.142, 20.444], [4.114, 6.875, 19.638], [8.582, 2.983, 24.682], [6.86, 6.352, 22.783], [4.555, 6.803, 17.273], [7.97, 0.893, 23.252], [4.318, 3.322, 20.324], [4.254, 4.96, 23.875], [10.213, 8.074, 20.195], [2.369, 1.698, 14.004], [5.753, 1.295, 18.947], [10.044, 4.252, 18.522], [3.411, 3.037, 24.044], [4.08, 9.647, 19.961], [9.3, 6.336, 20.081], [0.012, 10.455, 15.61], [5.483, 6.789, 24.158], [2.664, 1.169, 22.452], [1.618, 6.487, 22.613], [4.322, 1.302, 20.24], [6.843, 9.978, 20.556], [5.943, 4.316, 24.662], [7.96, 2.355, 17.584], [5.705, 8.338, 20.008], [7.962, 10.244, 17.394], [2.783, 3.73, 15.258], [6.772, 2.83, 23.742], [2.321, 4.414, 18.83], [6.446, 2.952, 15.391], [10.115, 6.07, 14.877], [7.036, 9.112, 15.164], [10.199, 1.683, 13.617], [1.469, 6.881, 20.484], [1.276, 7.971, 11.0], [4.07, 2.624, 16.152], [3.773, 9.967, 13.892], [9.178, 3.583, 15.418], [3.636, 7.294, 13.84], [7.975, 6.089, 17.855], [9.15, 7.95, 16.422], [0.137, 1.107, 18.014], [5.383, 7.215, 15.55], [2.759, 0.41, 16.6]]}, "structure_after_r2SCAN": {"cell_angstrom": [10.5, 10.5, 30.0], "elements": "Si Si O O Si O Si O Si Si O O O O O O Si O O Si O O Si O O O O O Si O O O O Si O O Si Si O O Si O Si Si O O Si Si O O O O O O Si O O O O O O O Si O O Si O Si Si O O Si O O O O O O Hf O Hf O O O Hf O O O O O O O Hf O O Hf O O O Hf O Hf Hf Hf Hf O Hf O Hf Hf O Hf O O O O O Hf O O Hf Hf O O Hf Hf O O O O O O O O O Hf Hf O O O Hf O Hf Hf Ra Ra Ra Ra Ra O O O O O Ra Ra O O O Ra", "tags": "0101000011100001110111100100111111100110000111000101011000111001111011102221111221112111112212221111212212212112212121122121211112111222112111121111111111111111", "positions_angstrom": [[4.026, 0.804, 5.988], [1.734, 4.35, 12.523], [7.85, 9.579, 5.142], [7.698, 6.675, 13.861], [6.425, 9.243, 5.899], [7.815, 1.216, 8.355], [9.622, 6.257, 5.817], [5.628, 2.714, 8.635], [5.236, 7.904, 10.823], [2.756, 2.469, 10.691], [5.99, 0.852, 13.284], [0.784, 2.546, 5.297], [5.471, 4.987, 5.348], [0.204, 5.222, 5.116], [9.85, 6.064, 7.435], [6.198, 6.966, 11.75], [6.947, 2.134, 9.395], [1.851, 9.883, 9.352], [6.724, 6.075, 7.409], [6.504, 6.335, 8.946], [10.128, 4.66, 9.592], [3.704, 3.664, 10.152], [2.735, 0.651, 13.068], [9.876, 7.841, 5.47], [8.093, 5.905, 5.307], [7.813, 10.086, 12.112], [2.8, 4.302, 5.236], [1.184, 4.244, 7.309], [8.612, 4.784, 10.197], [6.44, 1.242, 10.63], [1.704, 6.156, 9.008], [2.212, 1.862, 9.284], [8.367, 5.146, 11.767], [4.698, 3.995, 8.935], [5.542, 5.201, 9.557], [3.598, 0.368, 7.521], [8.024, 10.09, 8.265], [2.164, 6.748, 10.459], [3.672, 7.369, 10.754], [4.524, 2.376, 5.831], [1.084, 0.961, 5.6], [5.212, 10.276, 5.515], [9.383, 9.387, 5.711], [7.736, 6.602, 12.3], [3.042, 4.262, 13.466], [3.455, 1.465, 11.759], [1.238, 4.073, 5.697], [2.177, 0.593, 8.31], [4.113, 4.438, 7.488], [5.333, 9.427, 11.387], [6.049, 7.687, 5.501], [5.802, 7.737, 9.314], [2.629, 0.649, 5.119], [8.061, 9.3, 9.642], [8.718, 9.217, 11.102], [6.734, 9.429, 7.501], [9.28, 9.691, 7.316], [1.032, 0.646, 7.187], [7.887, 3.363, 9.886], [1.492, 3.156, 11.426], [1.897, 5.718, 11.648], [10.432, 10.447, 5.018], [4.257, 4.004, 5.931], [8.788, 7.718, 11.653], [7.981, 6.11, 9.519], [1.162, 9.548, 10.78], [10.117, 10.01, 10.924], [0.467, 5.274, 8.329], [6.284, 0.214, 11.888], [0.498, 4.396, 13.542], [1.799, 10.111, 12.133], [6.55, 6.152, 5.814], [4.299, 9.726, 24.066], [6.764, 8.306, 22.723], [1.749, 9.849, 24.179], [2.029, 5.547, 16.128], [5.599, 6.568, 20.612], [-0.95, 1.03, 22.168], [4.671, 4.733, 20.032], [9.272, 9.877, 24.222], [8.6, 1.303, 23.869], [5.102, 7.875, 18.006], [0.259, 9.716, 20.518], [0.373, 3.034, 16.191], [8.367, 4.64, 23.736], [-1.069, 8.127, 22.124], [-0.108, 2.988, 20.576], [-0.296, 8.352, 18.334], [6.464, 4.067, 19.804], [-1.096, 4.815, 22.033], [1.86, 6.507, 24.106], [6.788, 4.454, 22.552], [-0.511, 1.042, 19.899], [-0.636, 2.966, 24.015], [7.233, 6.332, 24.197], [5.52, 9.911, 22.496], [1.564, 1.353, 19.282], [4.293, 5.084, 18.096], [4.231, 4.936, 22.098], [8.937, 2.705, 17.02], [4.328, 1.25, 22.26], [8.892, 9.53, 17.13], [3.004, 8.189, 23.617], [0.693, 2.962, 22.49], [1.548, 8.268, 19.36], [1.516, 8.216, 22.203], [0.405, 9.912, 22.572], [8.098, 1.988, 19.977], [3.055, 1.003, 23.87], [6.722, 0.799, 18.832], [8.28, 9.784, 19.403], [8.426, 7.982, 23.774], [-0.827, 6.392, 24.078], [4.209, 8.293, 21.992], [1.594, 4.754, 22.262], [2.164, 8.254, 17.385], [4.581, 1.693, 24.878], [8.426, 4.119, 20.213], [3.022, 6.877, 19.511], [7.451, 2.912, 24.578], [5.73, 6.281, 22.679], [3.514, 6.773, 17.193], [6.839, 0.822, 23.148], [3.411, 3.187, 20.271], [3.123, 4.89, 23.771], [9.125, 7.968, 20.026], [1.818, 1.679, 13.917], [4.735, 1.175, 18.745], [9.148, 4.218, 18.297], [2.28, 2.967, 23.94], [3.018, 9.583, 19.858], [8.239, 6.242, 19.834], [-0.796, 10.312, 15.501], [4.352, 6.719, 24.053], [1.534, 1.098, 22.348], [0.487, 6.416, 22.508], [3.378, 1.188, 20.12], [5.716, 9.943, 20.461], [4.812, 4.245, 24.557], [7.047, 2.358, 17.535], [4.641, 8.248, 19.894], [7.012, 10.306, 17.103], [2.017, 3.717, 15.239], [5.641, 2.76, 23.638], [1.47, 4.208, 18.744], [5.629, 2.509, 15.324], [9.664, 5.868, 15.371], [6.215, 8.856, 14.96], [9.621, 1.738, 13.598], [0.377, 6.837, 20.373], [1.156, 7.944, 10.854], [3.24, 2.74, 16.284], [3.503, 10.138, 14.042], [8.267, 3.44, 15.318], [2.565, 7.555, 13.872], [6.835, 5.823, 17.528], [8.203, 7.821, 16.478], [-0.784, 1.006, 17.914], [4.392, 7.035, 15.464], [1.838, 0.449, 16.62]]}, "run_times": ["melt and quench of 2 cells with the learned potential PET-MAD, 64 runs (160 atoms): 1,939 to 7,159 s each on 4 vCPUs (AMD EPYC, Intel Xeon).", "r²SCAN relaxation, 127 runs (160 atoms): 325 to 2,593 s each on 16 vCPUs (AMD EPYC, Intel Xeon).", "HSE06 single point, 4 runs (160 atoms): 514 to 801 s each on 16 vCPUs (AMD EPYC, Intel Xeon)."]}